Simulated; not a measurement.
{"formula": "Cs2CaPu3O12", "space_group": "P-1", "property": "lattice thermal conductivity", "of": {"temperature_K": 300}, "method": {"name": "harmonic phonons by finite displacements in r²SCAN", "program": "Our DFT code for the forces and phonopy 4.13 for the interpolation, with our own scripts for the force constants and sums", "known_error": "In our tests of r²SCAN, 11 of 136 crystals with a measured structure had an imaginary mode, and in 7 crystals whose lowest mode was at 20i to 73i cm⁻¹, VASP's lay within 9 cm⁻¹ of it."}, "notes": ["Wavevectors q are in the reciprocal axes of the conventional cell.", "The vibrations are calculated without spin–orbit coupling, which can shift them with such heavy atoms.", "We haven't tested the vibrations of any compound of Np, Pu, Am or Cm against measurement.", "The remaining notes are on the crystal's structure and ground state.", "A partly filled 5f shell has several states in r²SCAN, and a calculation can end in one that is up to 0.1 eV per atom above the lowest, with another gap and another ranking of the magnetic orders. An order of the 5f electrons can distort a crystal far more here than it really does: in our tests it strained a cubic one by 3.5%.", "r²SCAN puts the filled 5f levels of plutonium too high and the empty ones too low, so the real gap may be much wider than r²SCAN's, as it was by 1.5 to 2 eV in our tests of three dioxides.", "With spin–orbit coupling a gap in r²SCAN is usually too narrow, so it needn't be nearer the real one than the gap without.", "r²SCAN can choose the wrong magnetic order, or give one to a crystal that really has none."], "caution": "Some of these results are doubtful; see the notes after them.", "structure": {"cell": {"a": 7.625, "b": 7.647, "c": 7.674, "alpha": 62.49, "beta": 63.49, "gamma": 62.93}, "sites": [["Cs", "2i", 0.393, 0.37, 0.3789], ["Ca", "1a", 0, 0, 0], ["Pu", "1b", 0, 0, 0.5], ["Pu", "1c", 0, 0.5, 0], ["Pu", "1d", 0.5, 0, 0], ["O", "2i", 0.0685, 0.708, 0.6621], ["O", "2i", 0.0715, 0.6485, 0.0763], ["O", "2i", 0.0915, 0.0541, 0.6515], ["O", "2i", 0.3051, 0.3169, 0.9261], ["O", "2i", 0.3181, 0.9289, 0.2901], ["O", "2i", 0.3516, 0.9274, 0.921]], "relaxed_in": "r²SCAN", "starting_structure": "a calculated one from the Alexandria database"}, "values": {"conductivity_W_per_m_K": null}, "ground_state": {"method": "r²SCAN", "program": "our DFT code", "energy_above_hull_meV_per_atom": 22, "magnetic_order": "ferrimagnetic"}, "notes_on_the_results": {"notes": ["No conductivity was calculated, since the Boltzmann equation needs every phonon to be real.", "There are imaginary modes at 4 of the 8 wavevectors that were calculated. The lowest calculated mode is 52i cm⁻¹ at q = (1/2, 0, 1/2). It has 76% of its kinetic energy on O and 18% on Pu. O moves furthest. So the crystal would distort at 0 K, unless zero-point motion prevents it. Heat can make such a structure stable, which harmonic phonons can't show.", "The remaining notes are on the crystal's structure and ground state.", "The crystal's relaxation began in space group R-3m with 18 atoms in the primitive cell, and didn't keep that symmetry.", "The ground state's moments on plutonium are the spins alone, without the orbital moments that spin–orbit coupling brings. The real moments on plutonium, and their order, may be quite different, or they may vanish.", "Against the structure on which the magnetic orders were first compared, the lowest one's relaxation strains the crystal by up to 1.5% and shifts atoms by up to 0.20 Å."]}, "run_times": {"this_property": ["Our DFT code, r²SCAN single point, 268 runs (spin-polarised): from 2.5 min (18 atoms, 192 k-points) to 36 min (36 atoms, 96 k-points) on 16 vCPUs, summing to 52 h.", "Our DFT code, PBEsol+U single point, 4 runs (spin-polarised): from 42 s (36 atoms, 18 k-points) to 3.7 min (36 atoms, 80 k-points) on 16 vCPUs (Intel Xeon), summing to 7.2 min.", "Our DFT code, PBEsol+U search for the lowest filling of the orbitals (36 atoms, 4 k-points, spin-polarised, light settings): 5.9 min on 4 vCPUs (Intel Xeon).", "Our DFT code, PBEsol+U relaxation, stopped by an error (36 atoms, 18 k-points, spin-polarised, 40 steps): 43 min on 16 vCPUs (Intel Xeon).", "Our DFT code, PBEsol+U relaxation (36 atoms, 18 k-points, spin-polarised, 3 steps): 2.7 min on 16 vCPUs (Intel Xeon).", "Our DFT code, PBEsol+U single point with band energies, 2 runs (18 atoms, 150 k-points, spin-polarised): 60 s (bands at 52 k-points) and 71 s (bands at 155 k-points) on 16 vCPUs (Intel Xeon).", "Our DFT code, PBEsol+U DFPT permittivity and Born charges with their ground state (18 atoms, 80 k-points, 96-point k-mesh for the field's response in a reduced basis, spin-polarised): 6.7 min on 16 vCPUs (AMD EPYC).", "phonopy, phonon spectrum and thermal properties from given force constants (18 atoms): 25 s on 4 vCPUs (Intel Xeon).", "phonopy, phonon density of states from given force constants (18 atoms): 8 s on 4 vCPUs (Intel Xeon).", "Together these used 853 vCPU-hours."]}}